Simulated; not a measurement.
{"formula": "VTe2", "space_group": "C2/m", "property": "phonon-limited electrical resistivity", "method": {"name": "An attempt at harmonic phonons and their coupling to the electrons by linear response in r²SCAN, without spin–orbit coupling, and then at the Boltzmann equation, whose result our own script scales to the converged plasma energy", "program": "dft", "known_error": "In our tests it gave 0.35 to 1.6 times the measured resistivities of 37 compounds, and typically 0.85 times."}, "notes": ["The DFT code relaxed the crystal again in r²SCAN, where its volume is 1.4% smaller, its cell's proportions change by 11% and its atoms move by up to 0.14 Å. Linear response gave its harmonic phonons and their coupling to the electrons, on a mesh that stands for a supercell 12 Å wide. The electrons' smearing of 0.4 eV, with which the phonons were calculated, can hide a weak charge-density wave. For the sums over the Fermi surface, the phonons and their coupling were interpolated onto a much denser mesh.", "The second relaxation and the linear response have no dispersion forces.", "The remaining notes are on the crystal's structure and ground state.", "A real form can lie above another if it is made at high pressure or temperature. DFT can also misrank two forms, as r²SCAN puts rutile above anatase, and hcp Co above bcc.", "r²SCAN+rVV10 can give a metal moments that are too large, or that the real one lacks, and can choose the wrong order.", "r²SCAN's large moments on V made several metals' volumes over 5% too large in our tests."], "caution": "Some of these results are doubtful; see the notes after them.", "structure": {"cell": {"a": 14.315, "b": 3.788, "c": 9.068, "beta": 108.31}, "sites": [["V", "2a", 0, 0, 0], ["V", "4i", 0.3516, 0, 0.6945], ["Te", "4i", 0.0158, 0, 0.3064], ["Te", "4i", 0.2957, 0, 0.3734], ["Te", "4i", 0.3583, 0, 0.9842]], "relaxed_in": "r²SCAN+rVV10", "starting_structure": "a calculated one from the Materials Project"}, "values": {"resistivity_300K_microohm_cm": null}, "ground_state": {"method": "r²SCAN+rVV10", "program": "dft", "energy_above_hull_meV_per_atom": 93, "magnetic_order": "ferromagnetic", "kind_of_order_is_decided_in_this_method": false}, "notes_on_the_results": {"notes": ["No value is given. The ground state has moments, which a run in PBEsol didn't keep, and this calculation is of the crystal without them.", "The run's numbers follow all the same. They may be far off.", "By the Boltzmann equation, phonons give a perfect crystal 143 μΩ cm at 300 K, as the inverse of its mean conductivity. Its principal values are 69.0 along b, 270 at 2° to c and 359 at 21° to a.", "Carriers, in r²SCAN: a plasma energy of 1.61 eV, 0.46 states per eV per atom at the Fermi level, and a root mean square speed of 0.23 × 10⁶ m/s. The plasma energy is a root mean square over directions. Its principal values are 0.978 at 15° to a, 1.12 at 7° to c and 2.35 along b. The density of states is averaged over much less than 0.1 eV, and a mean over that range differs from it.", "Scattering: λ = 0.27, and λ_tr = 0.32 with each collision counted by how much it turns the current. Half of λ_tr comes from phonons under 11.9 meV. The lifetime, by Drude's formula, is 13.2 fs.", "In μΩ cm, the resistivity is 1207 λ_tr over the square of the plasma energy in eV, times 0.96 for how fully 300 K excites the phonons, and times 1.00 for the rest: the current favours the states that scatter least, and the bands change within kT of the Fermi level. With only the temperature and the phonons' excitation changed, as in Ziman's formula, it rises by 0.357% per K at 300 K, and falls to 25.7 μΩ cm at 77 K, where that formula errs high. Half of the resistivity at 77 K comes from phonons under 10.1 meV.", "The mean free path, weighted by the current, is 3.56 nm. A square wire 8 nm wide along b, the best of three directions at right angles, would have 88.5 μΩ cm, if its walls scatter every electron diffusely. Wires in other directions may differ: in our two tests on cubic metals, they gave up to 7% more in NiAl, and about twice as much in ReO₃.", "By Drude's formula, the resistivity is scaled from the plasma energy on the Fermi surface's mesh to the converged one. The mean free path isn't scaled, and its change with the mesh isn't given. With an eighth of the points on the mesh for the Fermi surface, the resistivity comes out 3% lower, and changes by up to 3% along single directions, and the wire's differs by 2%. The full mesh's density of states is within 3% of the converged one. The phonons' own mesh wasn't refined. At q = (0.5, 0.5, 0), q = (0.5, 0.5, −0.5), q = (1, 0, 0) and q = (1, 0, −0.5) in the reciprocal axes of the cell that is given, where a distortion would double the primitive cell, the phonons are merely interpolated, so an instability there could be missed.", "The remaining notes are on the crystal's structure and ground state.", "The crystal lies 93 meV per atom above another structure of this formula, one built by analogy with a form of MnTe₂, in space group Pa-3.", "The magnetic order is undecided, since the lowest states are too close to rank with confidence."]}, "run_times": {"this_property": ["r²SCAN single point (9 atoms, 36 k-points): 7 s on 4 vCPUs (AMD EPYC).", "r²SCAN relaxation, 2 runs (9 atoms): 15 s (180 k-points, 6 steps) and 18 s (432 k-points, 4 steps) on 16 vCPUs (AMD EPYC).", "r²SCAN DFPT electron–phonon coupling with its ground state, Boltzmann resistivity and Eliashberg equations (9 atoms, 270 k-points, 10-point q-mesh, 5,120-point fine k- and q-mesh): 40 min on 60 vCPUs (Intel Xeon).", "Together these used 40 vCPU-hours."]}}